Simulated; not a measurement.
{"formula": "Te4O9", "space_group": "R-3", "property": "shifts of the vibrations at Γ with pressure", "method": {"name": "harmonic modes at Γ, from force constants by displacements in r²SCAN+rVV10, in cells with 2% less and more volume, with the shape and atoms relaxed", "program": "The DFT code, with our own scripts for the modes and their slopes", "known_error": "In our tests on 14 insulators without moments, half of 62 measured slopes, all under 10 cm⁻¹ per GPa, were met within 0.4, and nine in ten within 1.1."}, "notes": ["A Grüneisen parameter is −d ln ν/d ln V, and a slope is that times the frequency over the bulk modulus, both at zero pressure and 0 K.", "In our tests, two codes' Grüneisen parameters differed by up to 0.15 for lines above 170 cm⁻¹, and mostly by up to 0.4 for those from 90 to 150, and none under 90 was compared. For a line near 90 cm⁻¹ that pressure softens fast, they were −5.9 and −4.4.", "Polar modes are taken at their transverse frequencies.", "The values leave out spin–orbit coupling.", "The remaining notes are on the crystal's structure and ground state.", "The gap in r²SCAN+rVV10 is typically 20 to 30% too narrow, by our tests."], "values": {"highest_mode_slope_cm-1_per_GPa": 5.4, "highest_mode_gruneisen_parameter": 0.3, "least_gruneisen_parameter_of_modes_from_50_cm-1": 0.09, "modes": [{"frequency_cm-1": 68, "symmetry": "Au", "allowed_in": "infrared", "gruneisen_parameter": 1.0, "slope_cm-1_per_GPa": 1.5, "kinetic_energy_and_motion": "Te 72%, O 28%"}, {"frequency_cm-1": 70, "symmetry": "Eg", "allowed_in": "Raman", "gruneisen_parameter": 0.6, "slope_cm-1_per_GPa": 0.9, "kinetic_energy_and_motion": "Te 81%, O 19%"}, {"frequency_cm-1": 78, "symmetry": "Ag", "allowed_in": "Raman", "gruneisen_parameter": 1.1, "slope_cm-1_per_GPa": 2.0, "kinetic_energy_and_motion": "Te 80%, O 20%"}, {"frequency_cm-1": 107, "symmetry": "Eg", "allowed_in": "Raman", "gruneisen_parameter": 0.9, "slope_cm-1_per_GPa": 2.1, "kinetic_energy_and_motion": "Te 71%, O 29%"}, {"frequency_cm-1": 117, "symmetry": "Ag", "allowed_in": "Raman", "gruneisen_parameter": 0.2, "slope_cm-1_per_GPa": 0.5, "kinetic_energy_and_motion": "Te 73%, O 27%"}, {"frequency_cm-1": 119, "symmetry": "Au", "allowed_in": "infrared", "gruneisen_parameter": 0.3, "slope_cm-1_per_GPa": 0.9, "kinetic_energy_and_motion": "Te 65%, O 35%"}, {"frequency_cm-1": 134, "symmetry": "Eu", "allowed_in": "infrared", "gruneisen_parameter": 0.1, "slope_cm-1_per_GPa": 0.4, "kinetic_energy_and_motion": "Te 89%"}, {"frequency_cm-1": 147, "symmetry": "Eg", "allowed_in": "Raman", "gruneisen_parameter": 0.4, "slope_cm-1_per_GPa": 1.3, "kinetic_energy_and_motion": "Te 74%, O 26%"}, {"frequency_cm-1": 166, "symmetry": "Ag", "allowed_in": "Raman", "gruneisen_parameter": 0.4, "slope_cm-1_per_GPa": 1.4, "kinetic_energy_and_motion": "Te 52%, O 48%"}, {"frequency_cm-1": 168, "symmetry": "Eu", "allowed_in": "infrared", "gruneisen_parameter": 0.7, "slope_cm-1_per_GPa": 2.8, "kinetic_energy_and_motion": "Te 68%, O 32%"}, {"frequency_cm-1": 177, "symmetry": "Au", "allowed_in": "infrared", "gruneisen_parameter": 0.32, "slope_cm-1_per_GPa": 1.3, "kinetic_energy_and_motion": "Te 69%, O 31%"}, {"frequency_cm-1": 178, "symmetry": "Ag", "allowed_in": "Raman", "gruneisen_parameter": 0.59, "slope_cm-1_per_GPa": 2.4, "kinetic_energy_and_motion": "O 52%, Te 48%"}, {"frequency_cm-1": 185, "symmetry": "Eg", "allowed_in": "Raman", "gruneisen_parameter": 0.21, "slope_cm-1_per_GPa": 0.9, "kinetic_energy_and_motion": "O 73%, Te 27%"}, {"frequency_cm-1": 192, "symmetry": "Ag", "allowed_in": "Raman", "gruneisen_parameter": 0.47, "slope_cm-1_per_GPa": 2.0, "kinetic_energy_and_motion": "Te 58%, O 42%"}, {"frequency_cm-1": 207, "symmetry": "Eg", "allowed_in": "Raman", "gruneisen_parameter": 0.33, "slope_cm-1_per_GPa": 1.5, "kinetic_energy_and_motion": "Te 50%, O 50%"}, {"frequency_cm-1": 219, "symmetry": "Eu", "allowed_in": "infrared", "gruneisen_parameter": 0.55, "slope_cm-1_per_GPa": 2.7, "kinetic_energy_and_motion": "O 67%, Te 33%"}, {"frequency_cm-1": 234, "symmetry": "Au", "allowed_in": "infrared", "gruneisen_parameter": 0.63, "slope_cm-1_per_GPa": 3.3, "kinetic_energy_and_motion": "O 88%"}, {"frequency_cm-1": 235, "symmetry": "Eu", "allowed_in": "infrared", "gruneisen_parameter": 0.38, "slope_cm-1_per_GPa": 2.0, "kinetic_energy_and_motion": "O 77%, Te 23%"}, {"frequency_cm-1": 252, "symmetry": "Eu", "allowed_in": "infrared", "gruneisen_parameter": 0.24, "slope_cm-1_per_GPa": 1.3, "kinetic_energy_and_motion": "O 70%, Te 30%"}, {"frequency_cm-1": 255, "symmetry": "Au", "allowed_in": "infrared", "gruneisen_parameter": 0.26, "slope_cm-1_per_GPa": 1.5, "kinetic_energy_and_motion": "O 73%, Te 27%"}, {"frequency_cm-1": 275, "symmetry": "Eg", "allowed_in": "Raman", "gruneisen_parameter": 0.4, "slope_cm-1_per_GPa": 2.5, "kinetic_energy_and_motion": "O 70%, Te 30%"}, {"frequency_cm-1": 284, "symmetry": "Au", "allowed_in": "infrared", "gruneisen_parameter": 0.13, "slope_cm-1_per_GPa": 0.8, "kinetic_energy_and_motion": "O 82%, Te 18%"}, {"frequency_cm-1": 305, "symmetry": "Ag", "allowed_in": "Raman", "gruneisen_parameter": 0.14, "slope_cm-1_per_GPa": 1.0, "kinetic_energy_and_motion": "O 77%, Te 23%; stretches Te–O"}, {"frequency_cm-1": 312, "symmetry": "Ag", "allowed_in": "Raman", "gruneisen_parameter": 0.16, "slope_cm-1_per_GPa": 1.1, "kinetic_energy_and_motion": "O 96%"}, {"frequency_cm-1": 325, "symmetry": "Eu", "allowed_in": "infrared", "gruneisen_parameter": 0.26, "slope_cm-1_per_GPa": 1.9, "kinetic_energy_and_motion": "O 70%, Te 30%"}, {"frequency_cm-1": 339, "symmetry": "Ag", "allowed_in": "Raman", "gruneisen_parameter": 0.14, "slope_cm-1_per_GPa": 1.1, "kinetic_energy_and_motion": "O 88%"}, {"frequency_cm-1": 348, "symmetry": "Eg", "allowed_in": "Raman", "gruneisen_parameter": 0.22, "slope_cm-1_per_GPa": 1.7, "kinetic_energy_and_motion": "O 81%, Te 19%"}, {"frequency_cm-1": 378, "symmetry": "Eg", "allowed_in": "Raman", "gruneisen_parameter": 0.28, "slope_cm-1_per_GPa": 2.4, "kinetic_energy_and_motion": "O 92%"}, {"frequency_cm-1": 388, "symmetry": "Eu", "allowed_in": "infrared", "gruneisen_parameter": 0.27, "slope_cm-1_per_GPa": 2.4, "kinetic_energy_and_motion": "O 90%"}, {"frequency_cm-1": 391, "symmetry": "Eu", "allowed_in": "infrared", "gruneisen_parameter": 0.18, "slope_cm-1_per_GPa": 1.6, "kinetic_energy_and_motion": "O 84%, Te 16%"}, {"frequency_cm-1": 409, "symmetry": "Au", "allowed_in": "infrared", "gruneisen_parameter": 0.21, "slope_cm-1_per_GPa": 2.0, "kinetic_energy_and_motion": "O 94%"}, {"frequency_cm-1": 440, "symmetry": "Ag", "allowed_in": "Raman", "gruneisen_parameter": 0.52, "slope_cm-1_per_GPa": 5.2, "kinetic_energy_and_motion": "O 90%"}, {"frequency_cm-1": 444, "symmetry": "Eg", "allowed_in": "Raman", "gruneisen_parameter": 0.28, "slope_cm-1_per_GPa": 2.8, "kinetic_energy_and_motion": "O 84%, Te 16%"}, {"frequency_cm-1": 446, "symmetry": "Au", "allowed_in": "infrared", "gruneisen_parameter": 0.12, "slope_cm-1_per_GPa": 1.2, "kinetic_energy_and_motion": "O 65%, Te 35%"}, {"frequency_cm-1": 451, "symmetry": "Eu", "allowed_in": "infrared", "gruneisen_parameter": 0.41, "slope_cm-1_per_GPa": 4.2, "kinetic_energy_and_motion": "O 92%"}, {"frequency_cm-1": 459, "symmetry": "Ag", "allowed_in": "Raman", "gruneisen_parameter": 0.17, "slope_cm-1_per_GPa": 1.7, "kinetic_energy_and_motion": "O 73%, Te 27%"}, {"frequency_cm-1": 480, "symmetry": "Eg", "allowed_in": "Raman", "gruneisen_parameter": 0.2, "slope_cm-1_per_GPa": 2.1, "kinetic_energy_and_motion": "O 93%"}, {"frequency_cm-1": 498, "symmetry": "Au", "allowed_in": "infrared", "gruneisen_parameter": 0.22, "slope_cm-1_per_GPa": 2.5, "kinetic_energy_and_motion": "O 99%"}, {"frequency_cm-1": 578, "symmetry": "Eg", "allowed_in": "Raman", "gruneisen_parameter": 0.32, "slope_cm-1_per_GPa": 4.1, "kinetic_energy_and_motion": "O 94%; stretches Te–O"}, {"frequency_cm-1": 597, "symmetry": "Eu", "allowed_in": "infrared", "gruneisen_parameter": 0.25, "slope_cm-1_per_GPa": 3.3, "kinetic_energy_and_motion": "O 94%; stretches Te–O"}, {"frequency_cm-1": 614, "symmetry": "Au", "allowed_in": "infrared", "gruneisen_parameter": 0.09, "slope_cm-1_per_GPa": 1.2, "kinetic_energy_and_motion": "O 92%; stretches Te–O"}, {"frequency_cm-1": 622, "symmetry": "Ag", "allowed_in": "Raman", "gruneisen_parameter": 0.14, "slope_cm-1_per_GPa": 2.0, "kinetic_energy_and_motion": "O 95%; stretches Te–O"}, {"frequency_cm-1": 631, "symmetry": "Eg", "allowed_in": "Raman", "gruneisen_parameter": 0.26, "slope_cm-1_per_GPa": 3.7, "kinetic_energy_and_motion": "O 94%; stretches Te–O"}, {"frequency_cm-1": 659, "symmetry": "Eu", "allowed_in": "infrared", "gruneisen_parameter": 0.36, "slope_cm-1_per_GPa": 5.3, "kinetic_energy_and_motion": "O 95%; stretches Te–O"}, {"frequency_cm-1": 690, "symmetry": "Ag", "allowed_in": "Raman", "gruneisen_parameter": 0.42, "slope_cm-1_per_GPa": 6.5, "kinetic_energy_and_motion": "O 97%; stretches Te–O"}, {"frequency_cm-1": 744, "symmetry": "Eu", "allowed_in": "infrared", "gruneisen_parameter": 0.17, "slope_cm-1_per_GPa": 2.9, "kinetic_energy_and_motion": "O 96%; stretches Te–O"}, {"frequency_cm-1": 757, "symmetry": "Au", "allowed_in": "infrared", "gruneisen_parameter": 0.21, "slope_cm-1_per_GPa": 3.5, "kinetic_energy_and_motion": "O 95%; stretches Te–O"}, {"frequency_cm-1": 758, "symmetry": "Eg", "allowed_in": "Raman", "gruneisen_parameter": 0.17, "slope_cm-1_per_GPa": 2.8, "kinetic_energy_and_motion": "O 93%; stretches Te–O"}, {"frequency_cm-1": 791, "symmetry": "Au", "allowed_in": "infrared", "gruneisen_parameter": 0.23, "slope_cm-1_per_GPa": 4.1, "kinetic_energy_and_motion": "O 97%; stretches Te–O"}, {"frequency_cm-1": 802, "symmetry": "Ag", "allowed_in": "Raman", "gruneisen_parameter": 0.3, "slope_cm-1_per_GPa": 5.4, "kinetic_energy_and_motion": "O 96%; stretches Te–O"}], "bulk_modulus_GPa": 44, "percent_change_of_axes_for_1_percent_of_volume": {"a": 0.14, "c": 0.72}}, "structure": {"cell": {"a": 9.327, "c": 14.464}, "sites": [["Te", "6c", 0, 0, 0.1817], ["Te", "18f", 0.0214, 0.2847, 0.5808], ["O", "18f", 0.0187, 0.1735, 0.2593], ["O", "18f", 0.0303, 0.7713, 0.5461], ["O", "18f", 0.0328, 0.1795, 0.9004]], "relaxed_in": "r²SCAN+rVV10", "starting_structure": "a measured one from the Crystallography Open Database"}, "ground_state": {"method": "r²SCAN+rVV10", "program": "dft", "energy_above_hull_meV_per_atom": 0, "magnetic_order": "none"}, "notes_on_the_results": {"notes": ["A separate calculation of its harmonic spectrum, by frozen waves, found no imaginary mode at its own wavevectors."]}, "run_times": {"this_property": ["r²SCAN+rVV10 relaxation in a fixed cell, 5 runs (26 atoms, 5×5×5 k-mesh): from 14 s (1 step) to 37 s (7 steps) on 16 vCPUs (AMD EPYC), summing to 1.9 min.", "r²SCAN+rVV10 finite-difference Γ-point phonons with their ground state, 3 runs (26 atoms, 50 k-points): 3.6 to 3.8 min each on 16 vCPUs (AMD EPYC), summing to 11 min.", "Together these used 3.5 vCPU-hours."]}}